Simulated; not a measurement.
{"formula": "HfCr2Ga4", "space_group": "I4/mmm", "property": "altermagnetism and spin splitting", "method": {"name": "r²SCAN", "program": "dft", "known_error": "Its classing of a given order agreed with a second analysis for all 137 antiferromagnets in our tests, so it is as sure as the calculated order and structure."}, "notes": ["The values leave out spin–orbit coupling.", "The remaining notes are on the crystal's structure and ground state.", "r²SCAN puts the magnetic metals Cr, Fe and Co too low in energy beside many of their compounds, so one that has been made can seem unstable, most of all where that element is among its competing phases.", "r²SCAN can give a metal moments that are too large, or that the real one lacks, and can choose the wrong order."], "values": {"is_altermagnet": false, "largest_spin_moment_within_a_sphere_μB": 2.97}, "structure": {"cell": {"a": 6.484, "c": 5.185}, "sites": [["Hf", "2a", 0, 0, 0], ["Cr", "4d", 0, 0.5, 0.25], ["Ga", "8h", 0.3045, 0.3045, 0]], "relaxed_in": "r²SCAN", "starting_structure": "a calculated one from the Alexandria database"}, "ground_state": {"method": "r²SCAN", "program": "dft", "energy_above_hull_meV_per_atom": 61, "magnetic_order": "antiferromagnetic"}, "notes_on_the_results": {"notes": ["In the calculated order, spins are opposed in all of the Cr–Cr pairs at 2.59 Å. The real crystal's pattern can be another.", "It isn't an altermagnet, since a translation takes one spin's atoms to the other's, which makes the two spins' bands the same at every k-point. None of the orders that were searched is one."]}}